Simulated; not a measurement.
{"formula": "Zr2VCo2", "space_group": "Immm", "property": "orbital make-up of the electronic states", "method": {"name": "r²SCAN, with Löwdin's projections of the states", "program": "our DFT code", "known_error": "In our tests on 61 crystals, our DFT code and VASP agreed within 0.05 eV on a centre and 1 point on a share nine times in ten, but another choice of orbitals often changes a share by 10 to 60% of itself, and typically moves a centre by 0.1 eV, or by 0.3 for an early metal's d and 0.7 for a metal's p."}, "notes": ["Our DFT code projects the states on free atoms' orbitals, made orthogonal by Löwdin's method, and our own script averages over energy, so counts and shares are approximate.", "A shell's centre is the mean energy of the middle 80% of its filled states, over all its element's atoms, and its marks are the means around their 10% and 90% points. Its count includes its share of the bonds, so a formally empty shell has one too.", "Energies are from the Fermi level, and states are counted down to −12 eV, or −17 for Zr 4d and V 3d. A shell may have gaps between its marks, so its centre is a mean and needn't be a level. Weight in a distant band can pull a mark far out, and the centre too.", "Densities of states are of both spins, and are converged to about 5%, except beside narrow peaks and in dips. Those at the Fermi level are averaged over about 0.1 eV, so beside a steep edge they take in its tail.", "The rest of the states lies in shells that aren't named, such as most elements' outer s, or in no orbital, as between the atoms. Most metals' empty p shells aren't projected on, so their neighbours' counts and shares take in part of that weight.", "The remaining notes are on the crystal's structure and ground state.", "r²SCAN puts the magnetic metals Cr, Fe and Co too low in energy beside many of their compounds, so one that has been made can seem unstable, most of all where that element is among its competing phases."], "structure": {"cell": {"a": 3.669, "b": 5.23, "c": 8.211}, "sites": [["Zr", "4i", 0, 0, 0.2992], ["V", "2b", 0, 0.5, 0.5], ["Co", "4g", 0, 0.2592, 0]], "relaxed_in": "r²SCAN", "starting_structure": "a calculated one from the Alexandria database"}, "values": {"filled_shells": {"Zr 4d": {"electrons_per_atom": 3.1, "centre_eV": -2.07, "lower_mark_eV": -3.9, "upper_mark_eV": -0.4}, "V 3d": {"electrons_per_atom": 4.0, "centre_eV": -1.98, "lower_mark_eV": -3.7, "upper_mark_eV": -0.4}, "Co 3d": {"electrons_per_atom": 7.9, "centre_eV": -2.24, "lower_mark_eV": -3.4, "upper_mark_eV": -1.0}}, "states_at_the_fermi_level_per_eV_per_atom": 0.9, "mean_states_per_eV_per_atom_in_ranges_from_the_fermi_level": {"−1.5 to 0 eV": 1.05, "−0.3 to 0 eV": 0.77, "0 to 0.3 eV": 1.1, "0 to 1.5 eV": 1.19}, "shares_at_the_fermi_level_percent": {"Zr 4d": 36, "Co 3d": 22, "V 3d": 21, "the rest": 20}, "states_at_the_fermi_level_per_eV_per_atom_of_its_element": {"Zr 4d": 0.8, "V 3d": 0.96, "Co 3d": 0.5}}, "ground_state": {"method": "r²SCAN", "program": "our DFT code", "energy_above_hull_meV_per_atom": 68, "magnetic_order": "none"}, "notes_on_the_results": {"notes": ["Within 1.5 eV of the Fermi level the density of states, per eV and atom and averaged over about 0.1 eV, is highest (1.42) at +1.10 eV. Within 1.5 eV of the Fermi level it is lowest (0.74) at −0.15 eV."]}, "run_times": {"this_property": ["Our DFT code, r²SCAN single point with density of states (5 atoms, 11×11×11 k-mesh, 20×20×20 k-mesh for the density of states): 23 s on 16 vCPUs (AMD EPYC)."]}}